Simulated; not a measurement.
{"formula": "NiCu4", "space_group": "R-3m", "property": "magnetic moments under pressure", "method": {"name": "r²SCAN, from cells of slightly less and more volume with the shape and atoms relaxed, at 0 K", "program": "dft", "known_error": "In our tests of r²SCAN on three strongly magnetic metals, the net moment's fall with pressure was within 12% of the measured one in two of them, but three times too small in YFe₂, and in 29 crystals whose d ln m/d ln V was 1 or more, another meta-GGA found no magnetic order in half, and typically differed by a factor of two in the rest."}, "caution": "The crystal's structure or ground state is in some doubt; see the notes after the results.", "structure": {"cell": {"a": 2.51, "c": 30.779}, "sites": [["Ni", "3a", 0, 0, 0], ["Cu", "6c", 0, 0, 0.2004], ["Cu", "6c", 0, 0, 0.3991]], "relaxed_in": "r²SCAN", "starting_structure": "a calculated one from the Alexandria database"}, "values": {"log_moment_slope_with_log_volume": 2.96, "hydrostatic_bulk_modulus_GPa": 175}, "ground_state": {"method": "r²SCAN", "program": "dft", "energy_above_hull_meV_per_atom": 14, "magnetic_order": "ferromagnetic", "kind_of_order_is_decided_in_this_method": false}, "notes_on_the_results": {"notes": ["With 2% less and more volume (steps of 0.02 in ln V), and the shape and atoms relaxed, in the same magnetic order, the pressure changes by +3.67 and −3.32 GPa, which is a bulk modulus of 175 GPa. Each 1% of volume changes a by 0.33% and c by 0.33%.", "The integral of the spin density's size, which is 0.10 μB per atom, changes by −6.39% when squeezed and by +5.44% when stretched, so d ln m/d ln V is 2.96. The net moment changes by −0.022 and +0.018 μB per formula unit.", "The remaining notes are on the crystal's structure and ground state.", "The magnetic order is undecided, since the lowest states are too close to rank with confidence. DFT often gives a metal weak moments that the real one lacks, so this one's may not be real."]}, "run_times": {"this_property": ["r²SCAN relaxation in a fixed cell, 5 runs (5 atoms, 1,600 k-points, spin-polarised): from 10 s (1 step) to 20 s (3 steps) on 16 vCPUs (AMD EPYC), summing to 77 s."]}}